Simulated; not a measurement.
{"formula": "CuAg2Au", "space_group": "P4/nmm", "property": "Mössbauer parameters", "of": {"nucleus": "197Au"}, "method": {"name": "r²SCAN", "program": "dft", "known_error": "Those of linear gold(I) were 11 to 38% too small, and those of square-planar gold(III) up to 1.9 mm/s off, most of all where the measured one is near zero."}, "notes": ["Spin–orbit coupling is left out, which can move the gradients at and beside Au. In our tests it moved some heavy elements' by next to nothing, and Bi's in Bi₂Se₃ by over half."], "caution": "Some of these results are doubtful; see the notes after them.", "structure": {"origin_choice": 2, "cell": {"a": 4.126, "c": 7.463}, "sites": [["Cu", "2a", 0.75, 0.25, 0], ["Ag", "2b", 0.75, 0.25, 0.5], ["Ag", "2c", 0.25, 0.25, 0.2296], ["Au", "2c", 0.25, 0.25, 0.7767]], "relaxed_in": "r²SCAN", "starting_structure": "a calculated one from the Alexandria database"}, "values": {"sites": {"Au": {"isomer_shift_mm_per_s": null, "quadrupole_splitting_mm_per_s": 0.11}}}, "ground_state": {"method": "r²SCAN", "program": "dft", "energy_above_hull_meV_per_atom": 29, "magnetic_order": "none"}, "notes_on_the_results": {"notes": ["The parameters are for atoms at rest. Velocities are for the γ ray of 77.3 keV. The splitting has the sign of eQVzz, for the ground level's tabulated quadrupole moment Q of +547 mb (Stone, IAEA, INDC(NDS)-0833, 2021).", "At Au the isomer shift comes out as +1.96 mm/s.", "At Au, a coarser mesh of k-points changes the quadrupole splitting by 0.05 mm/s.", "So its gradient, in 10²¹ V/m², isn't given as a value: Vzz = +1.03 along c and η = 0.", "By Löwdin's projections in the DFT code, Au's d orbitals hold 9.79 electrons, and dxy + dx²−y² − (dxz + dyz)/2 − dz² is 0.00, with z along the axis of Vzz. These counts move charge from anions to cations, so they compare only between sites with like neighbours, and to about 0.03 electron. A positive imbalance makes Vzz more positive, but uneven p orbitals, which aren't counted, often outweigh it.", "The isomer shift is against a source in Pt, from the density at the nucleus by a straight line that is fitted to the measured shifts of 12 sites. It misses those by nearly a fifth of their range, so the shift isn't given as a value."]}, "run_times": {"this_property": ["r²SCAN single point with electric field gradients (8 atoms, 3,150 k-points): 67 s on 4 vCPUs (Intel Xeon).", "r²SCAN single point with electric field gradients on a coarser k-mesh as a check (8 atoms, 1,440 k-points): 36 s on 4 vCPUs (Intel Xeon).", "r²SCAN single point (8 atoms, 720 k-points): 20 s on 4 vCPUs (AMD EPYC).", "Together these used 8.2 vCPU-minutes."]}}